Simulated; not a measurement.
{"fragment": "Rh(EtCp)(cod)", "formula": "RhC15H21", "covered_by": "H*, 20 in the cell, or 11.2 a nm²", "abbreviations": {"EtCp": "ethylcyclopentadienyl, C7H9", "cod": "1,5-cyclooctadiene, C8H12"}, "face": "Rh(211)", "about": "Part of a network of reactions for the thermal atomic layer deposition of Rh on itself. The slab was cut from the crystal at rev-vdW-DF2's lattice (a = 3.811 Å), and is 8.4 Å thick, with its lowest 50% of atoms held. It has (111) terraces three atoms wide, between (100) steps. In rev-vdW-DF2's tests of this slab with Cl, CO and an adatom, a finer k-mesh than the energies' moved an energy of adsorption by up to 0.02 eV (1.3%), a wider cell (where the site was the same) by 0.006 eV (0.4%), and more held layers by 0.03 eV (1.7%), where the percentages are of those energies' mean size. The clean slab has no moment in rev-vdW-DF2, but r²SCAN+rVV10 has a magnetic state that is 2 meV an atom lower, which isn't used.", "method": "Plane-wave PAW DFT in our DFT code. rev-vdW-DF2 made the structures and vibrations, from starts that learned potentials proposed, and r²SCAN+rVV10, optB88-vdW and RPBE are single points on those structures. optB88-vdW is close kin to rev-vdW-DF2, so their agreement shows little. RPBE has no dispersion, so it binds large fragments too weakly, to the slab and to each other. A star marks what is adsorbed. Energies are electronic, with no zero-point energy unless they say so. PET-MAD ran with D3 dispersion. The slab is Rh120, with its lowest 60 atoms held, in a cell of 1.78 nm² by 27.5 Å, with a dipole correction. Its k-mesh is 2×2 shifted for structures and 2×2 shifted for energies, which are extrapolated from a Gaussian smearing of 0.2 eV. Each energy had a search for lower electronic states. rev-vdW-DF2's also tested for a magnet, and the other methods have spin only where it found one. In a bond or a structure the slab's atoms are marked (s) and the layer's (l), and z is from the slab's highest atom under the layer alone. Atoms count as bonded within 1.22 times the sum of their covalent radii plus 0.1 Å, and hollows of different stacking aren't told apart. Wavenumbers are with the slab held still, so by the reduced mass the stretch of a bond to one of its atoms is too low, by up to about half where that atom is much the lighter. The layer is held still too, so the stretch of a heavy atom's bond to one of its light atoms can be several times too low. The layer's copies are spectators, and whatever the equation names is added to them. Every structure has that same count, which stay whole on the slab but are arranged anew, and its energy is taken against the layer alone, as its own search arranged it, which needn't be the lowest way. What is added can squeeze the spectators into the rest of a small cell, which can cost more than on a wide face at this coverage. Only a metal atom that is added, bare or in a complex, may bond to spectators, and not if one of its ligands is their like. Any other bond to one counts as another species, and so as another step. Whether such a layer would form, or last at a process's temperature, isn't tested here.", "the_layer_alone_in_rev-vdW-DF2": {"copies_by_their_bonds": {"H to 2 Rh": 10, "H to 3 Rh": 10}}, "known_errors": ["Against 9 binding energies of H, O and small molecules on Ru, Rh and Ir, derived from measurements, the mean absolute error was 0.33 eV (29% of the mean size) in rev-vdW-DF2, 0.49 (43%) in r²SCAN+rVV10, 0.33 (29%) in optB88-vdW and 0.29 (25%) in RPBE. In rev-vdW-DF2, all of them were too strong. RPBE's error is mostly that of NH₃ and two alkanes, which it binds too weakly or not at all. In rev-vdW-DF2, 7 differences between them of over 0.2 eV (0.61 on average) were 25% off, and 100% had the right sign. So rev-vdW-DF2 missed our pass mark (0.2 eV and 25%, with differences under 50% off and 85% right in sign). Trends between faces are barely tested. No measured case had a halogen, a precursor or a large ligand, or was on Mo or a compound.", "In all 26 whole reactions that were checked against tabulated enthalpies (of metal halides, carbonyls and RuO₄), all four methods put the way from the gaseous precursor to the film too far uphill, by a mean 1.6 to 1.9 eV a molecule (47% to 57% of the mean size). Their spread doesn't show this error, and how it's shared among the steps is unknown.", "That check is of clean faces. Among spectators only two values were checked, water's binding among O on Ru and CO's barrier to burning among O on Rh (with 0.44 of a layer, against the measured 0.5), and the mean absolute error was 0.18 eV (20% of the mean size) in rev-vdW-DF2, 0.33 (37%) in r²SCAN+rVV10, 0.18 (21%) in optB88-vdW and 0.27 (30%) in RPBE. These are too few for a pass.", "A lower arrangement may exist. A fragment that is no step's reactant has seldom had such a start.", "Of 161 random states and tops on covered faces, a search twice as long from another seed found one lower by over 0.1 eV for 29 (18%), by 1.12 eV at most, and only a higher one for 25. It found one for 1 of the 2 that had none.", "In 14 random cases with no spin in the narrower cells, VASP's r²SCAN+rVV10 gave the saddles' heights over their two ends within 0.008 eV of this program's on average (1.0% of their mean size), and 0.04 eV at worst."], "search": "The learned potential PET-MAD relaxed 56 starts, and then 32 changes to the lowest. The starts brought the free molecule down onto the layer or into a hole in it, or took its poses from the clean face, so a lower form may lie behind a barrier. One more had DFT's state on the clean face, held while the spectators settled. Some were set aside, as it broke up (3 starts). Another learned potential relaxed the lowest again. DFT relaxed 7 of the proposed structures. The given state is from one that was taken from the path of a step.", "reaction": "Rh(EtCp)(cod)(g) → Rh(EtCp)(cod)*", "its_energy_eV": {"covered": {"rev-vdW-DF2": -2.33, "r²SCAN+rVV10": -3.01, "optB88-vdW": -2.27, "RPBE": 1.08, "range": "4.09 eV, 188% of their mean size (0.74 eV without RPBE)", "signs": "differ, but only by RPBE's"}, "clean": {"rev-vdW-DF2": -3.24, "r²SCAN+rVV10": -3.89, "optB88-vdW": -3.16, "RPBE": 0.31}}, "rise_from_the_clean_face_eV": {"rev-vdW-DF2": 0.92, "r²SCAN+rVV10": 0.88, "optB88-vdW": 0.9, "RPBE": 0.77, "range": "0.15 eV, 17% of their mean size (0.04 eV without RPBE)", "signs": "agree"}, "entrance": "PET-MAD pressed the molecule through the layer onto the slab and lifted it off in several ways, and DFT relaxed only the highest point of the lowest one or two, with the height of its centre held and springs that keep its bonds from stretching far, which can raise it. A point whose layer then moved by over 0.8 Å is passed over, so the easiest way in may be lower. It lay 3.1 Å from the slab, and at -0.50 eV against the free molecule in rev-vdW-DF2. So no clear barrier over the gas was seen, but the potential may hide one further in.", "in_rev-vdW-DF2": {"bonded": "Rh to 2 Rh; C to 1 Rh (×4); Rh to a spectator's H", "bonded_on_the_clean_face": "Rh to 5 Rh; C to 1 Rh (×5)", "bonds_to_the_slab_Å": {"Rh1–Rh(s)": [2.69, 2.73], "C9–Rh(s)": [2.18], "C10–Rh(s)": [2.2], "C12–Rh(s)": [2.18], "C14–Rh(s)": [2.15]}, "own_bonds_Å": {"C2–C6": 1.53, "C6–C9": 1.52, "C9–C10": 1.48, "C10–C12": 1.43, "C12–C14": 1.47, "Rh1–C16": 2.26, "C9–C16": 1.48, "C14–C16": 1.48, "Rh1–C18": 2.22, "Rh1–C20": 2.18, "C18–C20": 1.4, "C20–C22": 1.51, "C22–C25": 1.55, "Rh1–C28": 2.18, "C25–C28": 1.52, "Rh1–C30": 2.22, "C28–C30": 1.41, "C30–C32": 1.5, "C18–C35": 1.51, "C32–C35": 1.53}, "bader_charge_e": 0.25, "bader_charges_e": {"Rh1": 0.34, "C2": 0.03, "C6": 0.04, "C9": -0.08, "C10": -0.09, "C12": -0.08, "C14": -0.07, "C16": -0.09, "C18": -0.09, "C20": -0.07, "C22": 0.05, "C25": 0.04, "C28": -0.07, "C30": -0.07, "C32": 0.04, "C35": 0.04}, "work_function_eV": {"the_layer_alone": 5.7, "with_it": 4.36}, "wavenumbers_cm-1": "52 65 71 85 90 99 109 112 137 170 192 196 212 235 242 263 275 300 304 335 357 359 389 405 434 462 483 549 573 586 593 662 681 724 751 762 776 781 799 812 819 837 843 850 869 900 904 934 947 957 960 964 969 995 1006 1018 1037 1044 1049 1079 1133 1141 1157 1166 1171 1186 1197 1215 1218 1222 1272 1275 1287 1297 1300 1312 1320 1339 1348 1352 1358 1374 1378 1427 1434 1436 1447 1454 1462 1473 2501 2792 2892 2900 2913 2920 2931 2945 2950 2950 2961 2987 2993 3013 3019 3034 3053 3058 3070 3084 3100", "to_the_nearest_spectators_Å": ["Rh1–H(l) 1.90", "H31–H(l) 2.23", "H19–H(l) 2.23"], "structure_Å": "Rh1 0.00 0.00 1.55; C2 -3.46 -4.04 2.92; H3 -3.11 -4.96 3.40; H4 -4.16 -3.54 3.60; H5 -4.01 -4.33 2.01; C6 -2.27 -3.14 2.59; H7 -1.56 -3.75 1.95; H8 -1.68 -2.95 3.50; C9 -2.60 -1.82 1.93; C10 -3.98 -1.51 1.49; H11 -4.79 -2.23 1.55; C12 -4.18 -0.09 1.54; H13 -5.15 0.39 1.66; C14 -2.93 0.54 2.00; H15 -2.99 1.46 2.59; C16 -2.02 -0.55 2.41; H17 -1.66 -0.55 3.44; C18 1.89 -0.89 2.31; H19 2.30 -1.47 1.47; C20 0.80 -1.44 2.98; H21 0.45 -2.43 2.66; C22 0.46 -1.05 4.41; H23 -0.47 -1.55 4.71; H24 1.24 -1.45 5.08; C25 0.33 0.49 4.60; H26 -0.46 0.68 5.35; H27 1.26 0.90 5.03; C28 0.00 1.25 3.33; H29 -0.96 1.78 3.32; C30 0.99 1.76 2.47; H31 0.72 2.62 1.85; C32 2.46 1.56 2.72; H33 3.01 1.94 1.83; H34 2.78 2.20 3.56; C35 2.85 0.09 2.95; H36 3.86 -0.07 2.51; H37 2.94 -0.13 4.02; Rh(s) -2.05 1.07 0.11; Rh(s) -1.56 -1.59 0.03; Rh(s) -3.95 -0.68 -0.55; H(l) 0.83 0.35 -0.12; H(l) 0.26 3.01 -0.30; H(l) 1.29 -2.40 -0.28"}, "doubts": ["Some of these results are doubtful; see the notes after them."], "notes_on_the_results": {"doubts": ["Rh(EtCp)(cod)* has a ring that lies on the surface, and holds its Rh by only one carbon, so it's well on the way to splitting.", "Rh(EtCp)(cod)* on the clean face has a ring that lies on the slab, and holds its Rh by only one carbon, so it's well on the way to splitting.", "In rev-vdW-DF2 1 of 5 starts of Rh(EtCp)(cod)* on the clean face didn't stay as they were. The lowest of those became Rh(cod)* + (EtCp)*, 1.08 eV below the given state, which may be short-lived."]}, "run_times": ["a search for a fragment's layers with the learned potential PET-MAD (162 atoms): 3,652 s on 16 vCPUs (AMD EPYC).", "anneals by molecular dynamics, and relaxations with a learned potential, and not DFT (140 atoms): 106 s on one shared H100.", "relaxations with a learned potential, and not DFT, 2 runs (140 to 177 atoms): 1 to 2 s each on one shared H100.", "rev-vdW-DF2 relaxation of a slab in our DFT code, 11 runs (140 to 177 atoms): 114 to 4,126 s each on 16 vCPUs (AMD EPYC, Intel Xeon).", "rev-vdW-DF2 single point on a slab in our DFT code, with a search for lower electronic states, 7 runs (140 to 177 atoms): 77 to 2,110 s each on 16 vCPUs (AMD EPYC, Intel Xeon).", "a search for a fragment's poses with the learned potential PET-MAD (157 atoms): 3,440 s on 16 vCPUs (AMD EPYC).", "a search for a fragment's poses among spectators with the learned potential PET-MAD (177 atoms): 1,913 s on 16 vCPUs (Intel Xeon).", "a search for spectators' places around a held fragment with the learned potential PET-MAD (177 atoms): 206 s on 16 vCPUs (AMD EPYC).", "r²SCAN+rVV10 single point on a slab in our DFT code, with a search for lower electronic states, 4 runs (140 to 177 atoms): 224 to 612 s each on 16 vCPUs (AMD EPYC, Intel Xeon).", "optB88-vdW single point on a slab in our DFT code, with a search for lower electronic states, 4 runs (140 to 177 atoms): 86 to 168 s each on 16 vCPUs (AMD EPYC).", "RPBE single point on a slab in our DFT code, with a search for lower electronic states, 4 runs (140 to 177 atoms): 63 to 196 s each on 16 vCPUs (AMD EPYC, Intel Xeon).", "rev-vdW-DF2 force constants of an adsorbate by finite differences in our DFT code, 7 runs (177 atoms): 2,130 to 6,621 s each on 16 vCPUs (AMD EPYC, Intel Xeon).", "rev-vdW-DF2 relaxation with a molecule's height held in our DFT code, with the learned potential PET-MAD choosing the steps, 2 runs (177 atoms): 1,532 to 2,500 s each on 16 vCPUs (Intel Xeon).", "a run of our DFT code that needed more memory (177 atoms): 929 s on 16 vCPUs (AMD EPYC).", "rev-vdW-DF2 single point on a slab in our DFT code, with a search for lower electronic states (177 atoms): 693 s on 32 vCPUs (Intel Xeon)."]}